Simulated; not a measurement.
{"film": "amorphous In–Ga–Zn oxide (In:Ga:Zn = 5:1:6)", "defect": "an oxygen vacancy", "method": "Plane-wave PAW DFT in VASP 6.6.1, with the potentials In_d, Ga_d_GW, Zn, O and H, at 450 eV, in a periodic amorphous cell of about 72 metal atoms, made self-consistent at the one k-point (¼, ¼, ¼). Each run begins with a rough one in PBEsol, which in a charged cell gives a BRMIX warning, as it starts from neutral atoms. Every run is a single point at a structure that r²SCAN relaxed in our DFT code, in a cell that a learned potential had quenched. A defect's structure is a minimum from a search about one site. It needn't be the lowest there, nor its charge the stable one. The cell has one defect for about 100 O, and a uniform background cancels any charge. Its O are matched to the perfect film's by the least movement, which also names any vacant site, and a distance from the defect is from the nearest of that site and its H. r²SCAN and LAK are meta-GGAs, and HSE06 is a screened hybrid. A quadrupole coupling, as NMR sees it, is C_Q = eQV_zz/h, where V_zz is the largest principal value in size of the electric field gradient at the nucleus, with the atoms at rest and no spin. η is that tensor's asymmetry, from 0 to 1, and near 1 the sign of C_Q means little. Q is 2.85783 for ²H, −25.58 for ¹⁷O, 772 for ¹¹⁵In, 107 for ⁷¹Ga and 122 for ⁶⁷Zn, in mb (Pyykkö, Mol. Phys. 116, 1328, 2018), the last good to 8%. The cores are frozen, so their polarisation is left out. The atoms described are any H, any hydroxyl's O, the nearest metal to any H on metal and, where electrons are trapped, the nearby metal or pair of metals whose spheres gain most s electrons in r²SCAN. Beside an H, those must also match the metals that hold the electrons in our DFT code. If that leaves no O or no metal, the most changed one is added, which is that within 4 Å whose 1s level the defect moves most, up or down. In, Ga and Zn count as bonded to O within 2.65, 2.35 and 2.5 Å, and to H within 2.45, 2.2 and 2.25, and H to O within 1.3.", "film's_making": "The film is modelled by 7 cubic, periodic and stoichiometric cells of 162 atoms, with no surface and no hydrogen of their own. A learned potential cooled each from a melt, at 10 K/ps from 1,900 to 700 K, at no pressure. 1 more of this film's cells was dropped for beginning to crystallise. r²SCAN relaxed the cells to zero pressure, though a cube keeps a shear stress of about 1 GPa, and aged them: it put a vacancy (neutral, and +2) or a proton at each O, or a hydride beside each metal atom, relaxed, undid that and relaxed again, and kept any form that was over 0.04 eV lower with no O–O or metal–metal bond. A wider search can still find lower ones. A sputtered or ALD film isn't made so, and its structure may differ.", "known_errors": "Against PySCF's r²SCAN with all electrons in 11 small molecules, the gradients at In, Ga and Zn were on average 10 to 12% too small with the usual potentials, and 2 to 4% with semicore ones, which free the next s and p shells. With either they were about 4% too small at O, and 3% too large at H. In four cells of amorphous InGaZnO₄, semicore potentials raised In's by 10%, Ga's by 9% and Zn's by 4%. No value here is corrected for that. In five defects' cells with the usual potentials, a cutoff of 600 eV or four k-points moved an element's in r²SCAN by under 1% on average. No larger cell was tried, and no second code has repeated a film.", "lab_check": "Against seven measured couplings of Zn, Ga and O in crystalline oxides and hydroxides, r²SCAN's median miss was 20%, which misses our bar of 15%, LAK's 20% and HSE06's 18%. r²SCAN's were 20 to 26% too small at three Ga, 43% at the one Zn, and up to 17% too large at three O. With semicore potentials, which we tried afterwards, its median miss was 18%. We found none at In or H, or in a film.", "series": "Quadrupole couplings: oxygen vacancies in amorphous In–Ga–Zn oxide (In:Ga:Zn = 5:1:6)", "cell": {"name": "cell 7, site 101", "atoms_with_no_defect": "In30 Ga6 Zn36 O90", "side_Å": 12.73, "film's_density_g/cm³": 6.14}, "charge": "0", "metals_about_the_vacant_site_in_the_perfect_film": "In2Zn2", "atoms_within_4_Å_of_the_defect_or_described_below,_by_their_numbers_in_this_cell,_xyz_in_Å": "the vacant site: 0.00 0.00 0.00; In 27: -1.31 -0.29 0.79; In 19: -0.12 -0.52 -1.83; Zn 45: 0.76 2.14 -0.58; O 152: 1.67 0.74 -1.62; O 141: 0.67 -0.80 2.50; Zn 71: 0.57 -2.53 0.82; O 91: 0.26 -2.57 -1.20; Zn 49: 2.83 -0.24 -0.36; O 149: -1.41 -2.47 0.85; O 103: 0.81 2.63 1.31; O 126: -1.01 2.86 -0.79; O 151: -3.22 0.59 0.20; O 72: -1.60 0.82 -2.75; O 153: 2.51 -2.04 0.59; O 140: -2.35 -1.55 -1.72; Zn 53: -2.52 1.73 -1.30; In 16: 1.32 1.30 2.84; O 92: 3.02 0.66 1.43; O 76: -2.16 -0.18 2.65; Zn 43: -1.63 -3.20 -0.94; Zn 44: -0.92 3.63 1.09", "about_this_form": ["In r²SCAN this form's highest filled level lies 0.3 to 0.7 eV under the conduction edge. "], "nuclei": [{"nucleus": "¹⁷O of atom 152", "is": "the most changed O within 4 Å", "neighbours_(and_how_many_O_each_metal_has)": "Zn at 1.96 Å (4 O), Zn at 1.98 Å (4 O), Zn at 2.03 Å (4 O), In at 2.20 Å (5 O)", "from_the_defect_Å": 2.44, "in_the_perfect_film": "Zn at 1.96 Å (4 O), Zn at 1.98 Å (4 O), Zn at 2.03 Å (5 O), In at 2.14 Å (5 O)", "moved_from_there_Å": 0.19, "in_the_perfect_film_in_r²SCAN": {"C_Q_MHz": 2.65, "η": 0.48}, "C_Q_MHz": {"r²SCAN": 2.1, "LAK": 1.94, "HSE06": 2.21}, "η": {"r²SCAN": 0.81, "LAK": 0.88, "HSE06": 0.77}}, {"nucleus": "¹¹⁵In of atom 27", "is": "a metal with a share of the trapped electrons", "neighbours": "O at 2.05, 2.18 and 2.18 Å; nearest metal In at 2.89 Å", "from_the_defect_Å": 1.56, "in_the_perfect_film": "O at 2.03, 2.03, 2.04, 2.07 and 2.52 Å; nearest metal Zn at 2.92 Å", "moved_from_there_Å": 0.58, "s_electrons_gained_in_r²SCAN": 0.14, "in_the_perfect_film_in_r²SCAN": {"C_Q_MHz": 249, "η": 0.62}, "C_Q_MHz": {"r²SCAN": -377, "LAK": -394, "HSE06": -403}, "η": {"r²SCAN": 0.64, "LAK": 0.59, "HSE06": 0.63}}, {"nucleus": "¹¹⁵In of atom 19", "is": "a metal with a share of the trapped electrons", "neighbours": "O at 2.18, 2.18, 2.20, 2.20 and 2.47 Å; nearest metal In at 2.89 Å", "from_the_defect_Å": 1.91, "in_the_perfect_film": "O at 2.09, 2.10, 2.14, 2.14 and 2.26 Å; nearest metal Zn at 2.94 Å", "moved_from_there_Å": 0.33, "s_electrons_gained_in_r²SCAN": 0.05, "in_the_perfect_film_in_r²SCAN": {"C_Q_MHz": 255, "η": 0.96}, "C_Q_MHz": {"r²SCAN": 129, "LAK": 132, "HSE06": 136}, "η": {"r²SCAN": 0.55, "LAK": 0.68, "HSE06": 0.61}}], "other_atoms_within_4_Å": {"columns": "the atom (and its neighbours), its distance from the defect in Å, C_Q in MHz in the perfect film in r²SCAN, the same here in r²SCAN, LAK and HSE06, and η here in r²SCAN", "rows": ["Zn 45 (4 O, was 5 O) 2.35 -14.8 21.4 21.6 21.7 0.73", "O 141 (In3Zn) 2.71 2.96 1.25 1.23 1.48 0.91", "Zn 71 (5 O, was 6 O) 2.72 -21.4 -21.6 -21.9 -22.2 0.86", "O 91 (InGaZn2) 2.85 -1.64 -2.02 -1.89 -2.05 0.74", "Zn 49 (4 O) 2.86 13.7 -12.8 -13.1 -13.4 0.98", "O 149 (InZn3) 2.96 -1.53 -1.75 -1.65 -1.77 0.68", "O 103 (InZn3) 3.04 1.78 1.68 1.57 1.79 0.83", "O 126 (Zn4) 3.13 1.70 1.75 1.67 1.78 0.35", "O 151 (In2Zn2) 3.28 -2.48 -2.25 -2.10 -2.42 0.91", "O 72 (In2GaZn) 3.28 3.20 3.38 3.18 3.55 0.67", "O 153 (In2Zn2) 3.29 -2.06 -2.08 -1.97 -2.21 0.36", "O 140 (In2Zn2) 3.30 3.25 2.77 2.64 2.96 0.88", "Zn 53 (4 O) 3.32 22.3 -18.8 -19.1 -19.6 0.85", "In 16 (6 O) 3.39 -113 -118 -116 -125 0.56", "O 92 (In2Zn2) 3.41 2.15 2.01 1.96 2.00 0.45", "O 76 (In3Zn) 3.43 -1.57 -1.83 -1.71 -1.87 0.90", "Zn 43 (4 O) 3.72 -19.6 -18.9 -19.1 -19.5 0.65", "Zn 44 (5 O) 3.90 11.3 -13.8 -14.1 -14.2 0.99"]}, "run_times": ["r²SCAN ground state, with core levels and field gradients, in VASP, 2 runs (161 to 162 atoms): 428 to 623 s each on 16 vCPUs (AMD EPYC, Intel Xeon).", "LAK ground state, with core levels and field gradients, in VASP (161 atoms): 894 s on 16 vCPUs (AMD EPYC).", "HSE06 ground state, with core levels and field gradients, in VASP (161 atoms): 3,708 s on 16 vCPUs (AMD EPYC)."]}